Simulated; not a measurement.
{"formula": "HfRh2Sn2", "space_group": "Pmmn", "property": "orbital make-up of the electronic states", "method": {"name": "r²SCAN, with Löwdin's projections of the states", "program": "our DFT code", "known_error": "In our tests on 61 crystals, our DFT code and VASP agreed within 0.05 eV on a centre and 1 point on a share nine times in ten, but another choice of orbitals often changes a share by 10 to 60% of itself, and typically moves a centre by 0.1 eV, or by 0.3 for an early metal's d and 0.7 for a metal's p."}, "notes": ["Our DFT code projects the states on free atoms' orbitals, made orthogonal by Löwdin's method, and our own script averages over energy, so counts and shares are approximate.", "A shell's centre is the mean energy of the middle 80% of its filled states, over all its element's atoms, and its marks are the means around their 10% and 90% points. Its count includes its share of the bonds, so a formally empty shell has one too.", "Energies are from the Fermi level, and states are counted down to −12 eV, or −17 for Hf 5d, Sn 5s and Sn 5p. A shell may have gaps between its marks, so its centre is a mean and needn't be a level. Weight in a distant band can pull a mark far out, and the centre too.", "Densities of states are of both spins, and are converged to about 5%, except beside narrow peaks and in dips. Those at the Fermi level are averaged over about 0.1 eV, so beside a steep edge they take in its tail.", "The rest of the states lies in shells that aren't named, such as most elements' outer s, or in no orbital, as between the atoms. Most metals' empty p shells aren't projected on, so their neighbours' counts and shares take in part of that weight.", "These states are calculated without spin–orbit coupling, which would split Hf 5d and Sn 5p."], "structure": {"origin_choice": 2, "cell": {"a": 4.481, "b": 4.524, "c": 9.566}, "sites": [["Hf", "2a", 0.25, 0.25, 0.1719], ["Rh", "2b", 0.25, 0.75, 0.3255], ["Rh", "2b", 0.25, 0.75, 0.9928], ["Sn", "2a", 0.25, 0.25, 0.4977], ["Sn", "2a", 0.25, 0.25, 0.8273]], "relaxed_in": "r²SCAN", "starting_structure": "a calculated one from the Alexandria database"}, "values": {"filled_shells": {"Hf 5d": {"electrons_per_atom": 2.8, "centre_eV": -3.01, "lower_mark_eV": -6.4, "upper_mark_eV": -0.7}, "Rh 4d": {"electrons_per_atom": 8.4, "centre_eV": -3.04, "lower_mark_eV": -4.8, "upper_mark_eV": -1.5}, "Sn 5s": {"electrons_per_atom": 1.3, "centre_eV": -8.08, "lower_mark_eV": -9.9, "upper_mark_eV": -3.0}, "Sn 5p": {"electrons_per_atom": 2.7, "centre_eV": -3.61, "lower_mark_eV": -6.7, "upper_mark_eV": -0.9}}, "states_at_the_fermi_level_per_eV_per_atom": 0.41, "mean_states_per_eV_per_atom_in_ranges_from_the_fermi_level": {"−1.5 to 0 eV": 0.5, "−0.3 to 0 eV": 0.46, "0 to 0.3 eV": 0.36, "0 to 1.5 eV": 0.43}, "shares_at_the_fermi_level_percent": {"Rh 4d": 48, "Sn 5p": 23, "Hf 5d": 18, "Sn 5s": 4, "the rest": 7}, "states_at_the_fermi_level_per_eV_per_atom_of_its_element": {"Hf 5d": 0.37, "Rh 4d": 0.5, "Sn 5s": 0.037, "Sn 5p": 0.24}}, "ground_state": {"method": "r²SCAN", "program": "our DFT code", "energy_above_hull_meV_per_atom": 21, "magnetic_order": "none"}, "notes_on_the_results": {"notes": ["Within 1.5 eV of the Fermi level the density of states, per eV and atom and averaged over about 0.1 eV, is highest (0.71) at −1.15 eV. Within 1.5 eV of the Fermi level it is lowest (0.29) at −0.35 eV."]}, "run_times": {"this_property": ["Our DFT code, r²SCAN single point with density of states (10 atoms, 256 k-points, 1,575-point k-mesh for the density of states): 35 s on 16 vCPUs (AMD EPYC)."]}}